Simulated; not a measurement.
{"formula": "PbTi2O6", "space_group": "C2/m", "property": "point defect", "of": {"defect": "Pb on Ti's site"}, "method": {"name": "r²SCAN supercell at one k-point, searched from several starting structures in PBEsol, corrected for its size, and set against HSE06's band edges", "program": "VASP 6.6.1, with our DFT code for the band edges and the permittivity, and pydefect 0.10.1 for the correction"}, "notes": ["Charges from +2 to −2 were calculated, in a supercell of 72 atoms whose images lie 9.8 Å apart. There, at one mean-value k-point, away from Γ, VASP relaxed 16 defect structures with PBEsol, and then, with r²SCAN, the best at each charge that the defect held. A relaxation stops, often at its first step in the second functional, once it is predicted to gain under 4 meV more in the first or 8 meV in the second, and that gain is counted. One that runs out of steps may have up to 50 meV left. The size correction (after Kumagai and Oba) uses a static permittivity of 19 to 50 by axis.", "An electron that might trap itself beside it wasn't sought. Only the nearest neighbours are listed, so longer bonds may be left out.", "The remaining notes are on the crystal's structure and ground state.", "The gap in r²SCAN is typically 20 to 30% too narrow, by our tests."], "caution": "Some of these results are doubtful; see the notes after them.", "structure": {"cell": {"a": 9.827, "b": 3.657, "c": 6.711, "beta": 115.84}, "sites": [["Pb", "2a", 0, 0, 0], ["Ti", "4i", 0.177, 0, 0.6155], ["O", "4i", 0.0156, 0, 0.6932], ["O", "4i", 0.2899, 0, 0.4145], ["O", "4i", 0.3484, 0, 0.8946]], "relaxed_in": "r²SCAN", "starting_structure": "a calculated one, made by putting other elements into a structure from the Materials Project or the Crystallography Open Database and relaxing it with the learned potential PET-OMat"}, "values": {"host_band_gap_eV": 2.22, "stable_charges": [0], "transition_levels": [], "formation_energy_with_fermi_level_at_valence_band_top_eV": {"0": 1.03}, "formation_energy_with_fermi_level_in_mid_gap_eV": 1.03, "growth_for_these_energies": {"chemical_potentials_from_elements_at_0_K_eV": {"Pb": -2.77, "Ti": -9.86}, "in_equilibrium_with": ["the phases into which the crystal would decompose, in its place", "solid PbO₂ from the Materials Project", "solid TiO₂ from the Materials Project", "solid PbTi₃O₇ from the Materials Project"]}}, "ground_state": {"method": "r²SCAN", "program": "our DFT code", "energy_above_hull_meV_per_atom": 17, "magnetic_order": "none"}, "notes_on_the_results": {"notes": ["Aligned by the mean electrostatic potential, HSE06's valence-band top lies 0.57 eV below r²SCAN's, and its conduction-band bottom 0.27 eV above r²SCAN's, whose gap is 1.38 eV with the supercell's settings. These values leave out spin–orbit coupling, which widens the ground state's gap by 0.02 eV. Unless it is said below, a deep level stays put while those edges move, so its depth changes by that edge's shift.", "At a charge of 0, it has 6 O at 2.03 to 2.29 Å, where Ti had 6 O at 1.87 to 2.11 Å. At a charge of +1 the defect has the localised hole. It is shared by two O, which close from 2.60 to 2.35 Å and hold 45% and 27% of its orbital.", "At a charge of +2 it or the atoms near it can rearrange, but the best such structure that was found misses being stable by 0.44 eV where it comes nearest: it has 6 O at 2.02 to 2.41 Å, where Ti had 6 O at 1.87 to 2.11 Å, and lies 0.4 Å off the site.", "By these energies the crystal can't form from O₂ at 1000 K and 1 bar (−1.10 eV for O), so, of the growths that its competing phases allow, the one that needs the least of that gas is taken, whether or not it is the best. These energies put the crystal 17 meV per atom above its competing phases of other formulas, which is within the functional's error, so it is taken as level with them, which narrows the chemical potentials' range or fixes them.", "The following capture's numbers are only for information, and aren't settled, since the energy of one of its two charges isn't. At a charge of +1 the defect can capture an electron from the conduction-band bottom, which frees 1.89 eV. The atoms then move, by 2.4 amu^½ Å in mass-weighted distance, and give 0.80 eV to phonons, so the emission peaks at 1.10 eV. Of that relaxation, 0.22 eV is the correction for the cell's size, mostly for the ions' polarisation beyond it. The motion and its forces are only those within the cell. By the forces that set off that motion, the phonons' mean energy is 53 meV, and so the Huang–Rhys factor is 15. That makes the band 0.48 eV wide at half its height in the cold, and 0.55 eV at 300 K. The two states' parabolas cross 0.38 eV up, which is the classical barrier to capture without light. Any error in HSE06's gap passes into these energies.", "A hole traps itself beside it by 0.33 eV, and in the perfect crystal by 0.36 eV, so the defect hardly binds it, and the energy and levels at a charge of +1 aren't counted.", "These numbers aren't settled, and are only for information. With the Fermi level at the valence-band top, the formation energy came out at 1.14 eV at a charge of +2 and 0.70 eV at +1. A localised carrier's energy is from an orbital of the distorted cell without it, and moves with its band edge from r²SCAN to HSE06. Counted from the valence-band top, the runs put the level (+1/0) at 0.33 eV."], "on_the_method": {"known_error": "This sort of defect wasn't checked systematically, but donors' levels deeper than 0.1 eV were 0.4 eV from measured ones on average, and anion vacancies' 0.6 eV; formation energies were 0.5 eV off for Schottky and Frenkel pairs, nearly all in halides, and a like calculation of neutral oxygen vacancies was 0.8 eV off."}}, "run_times": {"this_property": ["Our DFT code, r²SCAN single point (9 atoms, 100 k-points): 9 s on 4 vCPUs (Intel Xeon Platinum 8488C).", "Our DFT code, HSE06 single point with band energies (9 atoms, 144 k-points, bands at 1 k-point): 53 s on 16 vCPUs (AMD EPYC).", "Our DFT code, r²SCAN single point with band energies (9 atoms, 225 k-points, bands at 4 k-points): 12 s on 4 vCPUs (AMD EPYC).", "Our DFT code, r²SCAN DFPT Γ-point phonons, permittivity and Born charges with their ground state (9 atoms, 144 k-points, further k-points of its own for the field's response): 31 s on 16 vCPUs (AMD EPYC).", "pydefect, finite-size charge corrections, 19 runs: 2 to 3 s each on 4 vCPUs (Intel Xeon), summing to 47 s.", "Its runs, timed or not, include those on the perfect crystal, and any on an element, but not those behind its hull of competing phases."]}}